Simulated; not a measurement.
{"formula": "BiCuOSe", "space_group": "P4/nmm", "property": "infrared spectrum", "method": {"name": "r²SCAN, from the harmonic vibrations at Γ and the Born charges", "program": "dft", "known_error": "In our tests of r²SCAN on 200 measured infrared and Raman lines of 41 crystals, half of the frequencies were within 1.6% and nine in ten within 7%, soft ones worst, but no intensity was compared with a measurement."}, "notes": ["By symmetry, the optical modes are 2A1g + 2B1g + 4Eg, seen in Raman spectra alone; and 3A2u + 3Eu, seen in infrared spectra alone.", "The lines are at their harmonic, transverse frequencies. Stability away from Γ wasn't calculated. Intensities are areas, averaged over directions and for a mole of the formula as it's written. A relative one has the largest as 100, and is null where symmetry forbids the line. Brackets give the direction of the field that is absorbed. Only the main shares of the kinetic energy are given. A line with no motion named may still stretch bonds.", "The remaining notes are on the crystal's structure and ground state.", "The ground state's two gaps alone don't show whether spin–orbit coupling has inverted the bands.", "r²SCAN puts Cu's and Ag's filled d levels too high, so such a compound's gap is typically 0.6 to 1.1 eV too narrow, and can close.", "With spin–orbit coupling a gap in r²SCAN is usually too narrow, unless the bands are inverted, so it needn't be nearer the real one than the gap without."], "caution": "Some of these results are doubtful; see the notes after them.", "values": {"infrared_active_lines": 6, "strongest_line_cm-1": 251, "its_intensity_km_per_mol": 1842, "total_intensity_km_per_mol": 4306, "highest_polar_longitudinal_frequency_cm-1": 494, "lines": [{"frequency_cm-1": 40, "symmetry": "Eu (⊥ c)", "relative_intensity": 20, "raman_active": false, "kinetic_energy": "Bi 41%, Se 34%, Cu 25%"}, {"frequency_cm-1": 61, "symmetry": "Eg", "relative_intensity": null, "raman_active": true, "kinetic_energy": "Bi 79%"}, {"frequency_cm-1": 69, "symmetry": "Eg", "relative_intensity": null, "raman_active": true, "kinetic_energy": "Cu 48%, Se 31%, Bi 21%"}, {"frequency_cm-1": 75, "symmetry": "A2u (∥ c)", "relative_intensity": 7, "raman_active": false, "kinetic_energy": "Se 42%, Bi 39%, Cu 19%"}, {"frequency_cm-1": 90, "symmetry": "Eu (⊥ c)", "relative_intensity": 35, "raman_active": false, "kinetic_energy": "Cu 57%, Se 39%"}, {"frequency_cm-1": 102, "symmetry": "B1g", "relative_intensity": null, "raman_active": true, "kinetic_energy": "Cu 100%"}, {"frequency_cm-1": 141, "symmetry": "A2u (∥ c)", "relative_intensity": 12, "raman_active": false, "kinetic_energy": "Cu 63%, Se 33%"}, {"frequency_cm-1": 148, "symmetry": "Eg", "relative_intensity": null, "raman_active": true, "kinetic_energy": "Se 62%, Cu 37%"}, {"frequency_cm-1": 151, "symmetry": "A1g", "relative_intensity": null, "raman_active": true, "kinetic_energy": "Bi 87%"}, {"frequency_cm-1": 177, "symmetry": "A1g", "relative_intensity": null, "raman_active": true, "kinetic_energy": "Se 87%"}, {"frequency_cm-1": 251, "symmetry": "Eu (⊥ c)", "relative_intensity": 100, "raman_active": false, "kinetic_energy": "O 92%", "motion": "stretches Bi–O"}, {"frequency_cm-1": 354, "symmetry": "B1g", "relative_intensity": null, "raman_active": true, "kinetic_energy": "O 100%", "motion": "stretches Bi–O"}, {"frequency_cm-1": 408, "symmetry": "A2u (∥ c)", "relative_intensity": 61, "raman_active": false, "kinetic_energy": "O 92%", "motion": "stretches Bi–O"}, {"frequency_cm-1": 419, "symmetry": "Eg", "relative_intensity": null, "raman_active": true, "kinetic_energy": "O 100%", "motion": "stretches Bi–O"}]}, "structure": {"origin_choice": 2, "cell": {"a": 3.916, "c": 9.035}, "sites": [["Bi", "2c", 0.25, 0.25, 0.3612], ["Cu", "2a", 0.75, 0.25, 0], ["O", "2b", 0.75, 0.25, 0.5], ["Se", "2c", 0.25, 0.25, 0.8276]], "relaxed_in": "r²SCAN", "starting_structure": "a calculated one from the Materials Project"}, "ground_state": {"method": "r²SCAN", "program": "dft", "energy_above_hull_meV_per_atom": 0, "magnetic_order": "none"}, "notes_on_the_results": {"notes": ["The Born charges, as means over directions and each element's atoms, are 6.24 for Bi, 1.20 for Cu, −4.26 for O and −3.19 for Se.", "Spin–orbit coupling more than halves the gap in r²SCAN, so these values, which leave it out, may be far off."]}, "run_times": {"this_property": ["r²SCAN DFPT Γ-point phonons, permittivity and Born charges with their ground state (8 atoms, 256 k-points, 1,014-point k-mesh for the density and further k-points of its own for the field's response): 2.1 min on 4 vCPUs (AMD EPYC 9R45).", "r²SCAN DFPT Γ-point phonons with their ground state (8 atoms, 1,152 k-points): 6 s on one H100 GPU.", "Together these used 8.3 vCPU-minutes and 6 s of an H100."]}}